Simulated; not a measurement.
{"formula": "V3O5F", "space_group": "Pm", "property": "band gap", "method": {"name": "HSE06, without phonons or spin–orbit coupling", "program": "dft", "known_error": "In our tests on seven magnetic oxides of Ti or V, HSE06's gap was 0.9 to 2.2 eV wider than the measured one."}, "notes": ["The least direct gap is taken within one spin.", "HSE06 can hold up moments and open a false gap in a compound that is really a metal, as many with one d electron or a mixed valence are.", "Coordinates of k are in the reciprocal axes of the conventional cell.", "The remaining notes are on the crystal's structure and ground state.", "r²SCAN+U can choose the wrong magnetic order, or give one to a crystal that really has none."], "caution": "The crystal's structure or ground state is in some doubt; see the notes after the results.", "structure": {"cell": {"a": 6.362, "b": 3.003, "c": 10.106, "beta": 108.27}, "sites": [["V", "1a", 0, 0, 0], ["V", "1a", 0.326, 0, 0.6525], ["V", "1a", 0.6417, 0, 0.3007], ["V", "1b", 0.1564, 0.5, 0.3266], ["V", "1b", 0.4567, 0.5, 0.9766], ["V", "1b", 0.8349, 0.5, 0.6733], ["O", "1a", 0.073, 0, 0.1976], ["O", "1a", 0.2079, 0, 0.4586], ["O", "1a", 0.4118, 0, 0.8479], ["O", "1a", 0.55, 0, 0.1202], ["O", "1a", 0.8731, 0, 0.7928], ["O", "1b", 0.1033, 0.5, 0.6563], ["O", "1b", 0.1799, 0.5, 0.9929], ["O", "1b", 0.4452, 0.5, 0.3243], ["O", "1b", 0.515, 0.5, 0.6511], ["O", "1b", 0.8413, 0.5, 0.3273], ["F", "1a", 0.7446, 0, 0.5274], ["F", "1b", 0.7803, 0.5, 0.9926]], "relaxed_in": "r²SCAN+U (U = 1 eV on V)", "starting_structure": "a calculated one from the Materials Project"}, "values": {"band_gap_eV": 0.9, "gap_type": "indirect", "valence_top_at": "zone-boundary point k = (0, 0.5, 0.5)", "conduction_bottom_at": "zone-boundary point k = (0.5, 0.5, −0.5)", "least_direct_gap_eV": 1.09, "least_direct_gap_at": "zone-boundary point k = (0.5, 0.5, −0.5)", "sizes_of_the_largest_moments_within_atomic_spheres_μB": {"V": 1.49}}, "ground_state": {"method": "r²SCAN+U", "program": "dft", "energy_above_hull_meV_per_atom": 18, "band_gap_eV": 0.15, "magnetic_order": "ferromagnetic"}, "notes_on_the_results": {"notes": ["Both edges belong to the majority spin.", "The remaining notes are on the crystal's structure and ground state.", "The crystal lies 18 meV per atom above another structure of this formula, one from the Materials Project in space group Pmn2_1."]}, "run_times": {"this_property": ["HSE06 single point with band energies, 3 runs (18 atoms, 40 k-points, spin-polarised): from 68 s to 90 s (both of those: bands at 10 k-points) on 16 vCPUs (AMD EPYC), summing to 4.0 min.", "PBEsol+U single point, 2 runs (18 atoms, 18 k-points, spin-polarised): 12 to 14 s each on 4 vCPUs (Intel Xeon).", "PBEsol+U search for the lowest filling of the orbitals (18 atoms, 18 k-points, spin-polarised, light settings): 1.7 min on 4 vCPUs (AMD EPYC).", "Together these used 72 vCPU-minutes."]}}